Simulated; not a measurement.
{"series": "Crystals in Pnma with 4 Co, 4 Si and 4 X in the primitive cell: Hall coefficients", "what_changes": "the element X, and at times its site or the structure's type", "about": "These values are gathered from the members' own records, and the series may have further members that aren't given here. A pair of members is compared in the methods that have both. The methods disagree on it if two put it in opposite orders, each by more than any stated margin, and it's otherwise too close to tell if one is within that margin. Signs are counted likewise. A percentage is null where the mean size is within the margin. Agreement between methods doesn't show that they're right.", "quantities": [{"quantity": "the mean weak-field Hall coefficient at 295 K, for equal mean free paths, in 1e-10 m³/C", "methods_and_checks": ["Plane-wave PAW DFT, on perfect crystals at zero pressure, some of which may really be disordered, or stable only at another pressure or temperature. The main method is r²SCAN. Every method takes the main one's 0 K lattice. The transport is semiclassical, and the scattering isn't calculated: all states are assumed to have equal paths. The mean is a third of the Hall tensor's trace, and is negative for electrons. Our Hall coefficients missed their lab check, which was fixed beforehand for equal paths. In 15 nonmagnetic compounds at room temperature, two of them silicides and none an aluminide, the main method's differed from the measured ones by a median 59%, with one sign wrong, and 5 of 14 elements' signs were wrong too. For equal times the compounds' differed by 57%, with no sign wrong. With the phonons' own scattering they differed by 39%, with no sign wrong, in the 14 that gave a value. Most of the measurements are of films or were read off figures, and three doubtful ones were left out. Other studies of three of our worst misses, which we looked for only afterwards, differ from those used by up to tenfold and lie nearer to ours, so these figures may overstate our errors up to twofold."], "members": [{"member": "VCoSi (Pnma)"}, {"member": "NbCoSi (Pnma)", "note": "In HSE06 the program warned of a possible lower state, with a gap or unpaired spins, though true metals can get that warning too. None was searched for. The mean Hall coefficient's sign depends on the scattering: r²SCAN's for equal paths is the opposite of that for equal times, and so may be wrong. In r²SCAN its bands' parts of the mean Hall coefficient for equal paths nearly cancel, so unequal scattering could change even its sign.", "r²SCAN": 4.3, "PBEsol": 5.86, "LAK": 4.05, "HSE06": 1.71, "r²SCAN with spin–orbit coupling": 4.35}, {"member": "TaCoSi (Pnma)", "note": "The mean Hall coefficient's sign depends on the scattering: r²SCAN's for equal paths is the opposite of that for equal times, and so may be wrong. In r²SCAN its bands' parts of the mean Hall coefficient for equal paths nearly cancel, so unequal scattering could change even its sign.", "r²SCAN": 4.09, "PBEsol": 7.63, "LAK": 1.99, "HSE06": 0.708, "r²SCAN with spin–orbit coupling": 4.04}]}, {"quantity": "the mean weak-field Hall coefficient at 295 K, for equal relaxation times, in 1e-10 m³/C", "methods_and_checks": ["Plane-wave PAW DFT, on perfect crystals at zero pressure, some of which may really be disordered, or stable only at another pressure or temperature. The main method is r²SCAN. Every method takes the main one's 0 K lattice. The transport is semiclassical, and the scattering isn't calculated: all states are assumed to have equal times. The mean is a third of the Hall tensor's trace, and is negative for electrons. Our Hall coefficients missed their lab check, which was fixed beforehand for equal paths. In 15 nonmagnetic compounds at room temperature, two of them silicides and none an aluminide, the main method's differed from the measured ones by a median 59%, with one sign wrong, and 5 of 14 elements' signs were wrong too. For equal times the compounds' differed by 57%, with no sign wrong. With the phonons' own scattering they differed by 39%, with no sign wrong, in the 14 that gave a value. Most of the measurements are of films or were read off figures, and three doubtful ones were left out. Other studies of three of our worst misses, which we looked for only afterwards, differ from those used by up to tenfold and lie nearer to ours, so these figures may overstate our errors up to twofold."], "members": [{"member": "VCoSi (Pnma)"}, {"member": "NbCoSi (Pnma)", "note": "In HSE06 the program warned of a possible lower state, with a gap or unpaired spins, though true metals can get that warning too. None was searched for. The mean Hall coefficient's sign depends on the scattering: r²SCAN's for equal paths is the opposite of that for equal times, and so may be wrong. In r²SCAN its bands' parts of the mean Hall coefficient for equal paths nearly cancel, so unequal scattering could change even its sign.", "r²SCAN": -7.2, "PBEsol": -8.09, "LAK": -4.82, "HSE06": -6.72, "r²SCAN with spin–orbit coupling": -7.16}, {"member": "TaCoSi (Pnma)", "note": "The mean Hall coefficient's sign depends on the scattering: r²SCAN's for equal paths is the opposite of that for equal times, and so may be wrong. In r²SCAN its bands' parts of the mean Hall coefficient for equal paths nearly cancel, so unequal scattering could change even its sign.", "r²SCAN": -15.2, "PBEsol": -14.7, "LAK": -14.6, "HSE06": -13.9, "r²SCAN with spin–orbit coupling": -14.5}]}, {"quantity": "the transverse magnetoresistance at 295 K, in 10 T and for a path of 10 nm, in %", "methods_and_checks": ["Plane-wave PAW DFT, on perfect crystals at zero pressure, some of which may really be disordered, or stable only at another pressure or temperature. The main method is r²SCAN. Every method takes the main one's 0 K lattice. The transport is semiclassical, and the scattering isn't calculated: all states are assumed to have equal paths. It's a mean over three axes at right angles, and has no lab check."], "members": [{"member": "VCoSi (Pnma)"}, {"member": "NbCoSi (Pnma)", "note": "In HSE06 the program warned of a possible lower state, with a gap or unpaired spins, though true metals can get that warning too. None was searched for.", "r²SCAN": 2.1, "PBEsol": 2.4, "LAK": 2.0, "HSE06": 1.6, "r²SCAN with spin–orbit coupling": 2.5}, {"member": "TaCoSi (Pnma)", "r²SCAN": 2.3, "PBEsol": 2.6, "LAK": 2.0, "HSE06": 1.7, "r²SCAN with spin–orbit coupling": 2.5}]}]}